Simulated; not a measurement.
{"formula": "AlAs", "space_group": "F-43m", "property": "point defect", "of": {"defect": "Ti on Al's site"}, "method": {"name": "r²SCAN supercell at one k-point, searched from several starting structures in PBEsol, corrected for its size, and set against HSE06's band edges, with the energies of the states that are stable or nearly so from a larger supercell of 128 atoms", "program": "VASP 6.6.1, with our DFT code for the band edges and the permittivity, and pydefect 0.10.1 for the correction", "known_error": "Twenty donors' levels were 0.15 eV from measured ones on average, but the seven deeper than 0.1 eV were 0.4 off and the worst 1.4; formation energies were 0.5 eV off for Schottky and Frenkel pairs, nearly all in halides, and a like calculation of neutral oxygen vacancies was 0.8 eV off; those tests had no larger supercell."}, "notes": ["Where Ti has a partly filled d or f shell, its levels are less sure, since r²SCAN misplaces such a shell.", "Each charge's spin was chosen in PBEsol, at a k-point that splits degenerate levels, so a higher one may be the true one. Only the nearest neighbours are listed, so longer bonds may be left out.", "The remaining notes are on the crystal's structure and ground state.", "The gap in r²SCAN is typically 20 to 30% too narrow, by our tests."], "caution": "Some of these results are doubtful; see the notes after them.", "values": {"host_band_gap_eV": 2.09, "stable_charges": [1, 0, -1], "transition_levels": [{"charges": "+1/0", "above_valence_band_eV": 1.01, "below_conduction_band_eV": 1.08}, {"charges": "0/-1", "above_valence_band_eV": 1.81, "below_conduction_band_eV": 0.28}], "formation_energy_with_fermi_level_at_valence_band_top_eV": {"+1": 0.71, "0": 1.72, "-1": 3.53}, "formation_energy_with_fermi_level_in_mid_gap_eV": 1.72, "growth_for_these_energies": {"favours_the_defect": "most", "chemical_potentials_from_elements_at_0_K_eV": {"Ti": -1.09, "Al": -0.22}, "in_equilibrium_with": ["solid TiAs from the Materials Project"]}, "unpaired_electrons": {"+1": 0, "0": 1, "-1": 2}, "capture_of_a_carrier": {"charge_before": 1, "captures": "electron", "zero_phonon_line_eV": 1.08, "relaxation_energy_eV": 0.16, "mean_phonon_energy_meV": 41, "huang_rhys_factor": 3.8, "classical_barrier_to_nonradiative_capture_eV": 1.38, "emission_peak_if_radiative_eV": 0.93, "emission_width_at_300_K_eV": 0.23}}, "structure": {"cell": {"a": 5.678}, "sites": [["Al", "4a", 0, 0, 0], ["As", "4c", 0.25, 0.25, 0.25]], "relaxed_in": "r²SCAN", "starting_structure": "a measured one from the Crystallography Open Database"}, "ground_state": {"method": "r²SCAN", "program": "our DFT code", "energy_above_hull_meV_per_atom": 0, "magnetic_order": "none"}, "notes_on_the_results": {"notes": ["Charges from +1 to −3 were calculated, in a supercell of 54 atoms whose images lie 12.0 Å apart. There, at one mean-value k-point, away from Γ, VASP relaxed 16 defect structures with PBEsol, and then, with r²SCAN, the best at each charge that the defect held. A relaxation stops, often at its first step in the second functional, once it is predicted to gain under 4 meV more in the first or 8 meV in the second, and that gain is counted. One that runs out of steps may have up to 50 meV left. The size correction (after Kumagai and Oba) uses a static permittivity of 10.2.", "Aligned by the mean electrostatic potential, HSE06's valence-band top lies 0.24 eV below r²SCAN's, and its conduction-band bottom 0.05 eV above r²SCAN's, whose gap is 1.81 eV with the supercell's settings. Unless it is said below, a deep level stays put while those edges move, so its depth changes by that edge's shift.", "With r²SCAN, VASP also relaxed the states that are stable or nearly so in a larger supercell, of 128 atoms whose images lie 16.1 Å apart, and corrected them likewise. That changed their energies by +0.01 eV at +1, +0.01 eV at 0 and −0.03 eV at −1. The results include those changes, while the structures, the relaxation that follows a capture and any other state's energy are the first cell's. Counting from the valence-band top, the first cell alone gave (+1/0) at 1.02 eV; (0/−1) at 1.85 eV.", "At a charge of +1, it has 4 As at 2.49 Å, where Al had 4 As at 2.46 Å. At a charge of 0, with one unpaired electron and 88% of the atoms' spin on one Ti, it has 4 As at 2.52 Å, where Al had 4 As at 2.46 Å. At a charge of −1, with two unpaired electrons and 90% of the atoms' spin on one Ti, it has 4 As at 2.54 Å, where Al had 4 As at 2.46 Å.", "At a charge of +1 the defect can capture an electron from the conduction-band bottom, which frees 1.08 eV. The atoms then move, by 1.0 amu^½ Å in mass-weighted distance, and give 0.16 eV to phonons, so the emission peaks at 0.93 eV. Of that relaxation, 0.04 eV is the correction for the cell's size, mostly for the ions' polarisation beyond it. The motion and its forces are only those within the cell. By the forces that set off that motion, the phonons' mean energy is 41 meV, and so the Huang–Rhys factor is 3.8. That makes the band 0.19 eV wide at half its height in the cold, and 0.23 eV at 300 K. The two states' parabolas cross 1.4 eV up, which is the classical barrier to capture without light. Any error in HSE06's gap passes into these energies. Stiff modes rule the phonons' mean energy, so the Huang–Rhys factor is a lower bound. In our tests in GaN, this method's emission peaks were 0.15 to 0.9 eV too low.", "With the Fermi level at the valence-band top, the formation energy is 10.38 eV at a charge of −3. By these runs that charge is never stable, and in a larger cell the defect may not keep it."]}, "run_times": {"this_property": ["Our DFT code, r²SCAN single point (2 atoms, 6×6×6 k-mesh): 4 s on 4 vCPUs (AMD EPYC).", "Our DFT code, HSE06 single point with band energies (2 atoms, 6×6×6 k-mesh, bands at 1 k-point): 5 s on 16 vCPUs (AMD EPYC).", "Our DFT code, r²SCAN single point with band energies (2 atoms, 7×7×7 k-mesh, bands at 4 k-points): 5 s on 4 vCPUs (AMD EPYC).", "Our DFT code, r²SCAN DFPT Γ-point phonons, permittivity and Born charges with their ground state (2 atoms, 7×7×7 k-mesh, 7×7×7 k-mesh for the density and further k-points of its own for the field's response): 6 s on 4 vCPUs (AMD EPYC).", "pydefect, finite-size charge corrections, 20 runs: 2 to 3 s each on 4 vCPUs, summing to 41 s.", "Its runs, timed or not, include those on the perfect crystal, and any on an element, but not those behind its hull of competing phases."]}}